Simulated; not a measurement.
{"formula": "AgAuSn3", "space_group": "C2/c", "property": "Mössbauer parameters", "of": {"nucleus": "197Au"}, "method": {"name": "r²SCAN", "program": "dft", "known_error": "Those of linear gold(I) were 11 to 38% too small, and those of square-planar gold(III) up to 1.9 mm/s off, most of all where the measured one is near zero."}, "notes": ["Spin–orbit coupling is left out, which can move the gradients at and beside Au and Sn. In our tests it moved some heavy elements' by next to nothing, and Bi's in Bi₂Se₃ by over half.", "Where the asymmetry is near 1, the signs and Vzz's axis say little.", "The line was fitted to shifts from −1.47 to +2.45 mm/s, so one outside that range may be further off.", "The remaining notes are on the crystal's structure and ground state.", "r²SCAN puts grey tin, the reference for Sn, about 0.1 eV per atom too far below white tin, the metal (against the real difference in Mehl et al., arXiv:2010.07168). So a metal's formation energy can be about 0.1 eV too high for each Sn atom, as our fit to measured intermetallics also finds, with a wide scatter. That changes its energy above the hull only where elemental Sn is a competing phase."], "caution": "Some of these results are doubtful; see the notes after them.", "values": {"sites": {"Au1": {"isomer_shift_mm_per_s": null, "quadrupole_splitting_mm_per_s": 0.6, "Vzz_1e21_V_per_m2": 5.58, "asymmetry": 0.21, "Vzz_axis": "at 64° to its shortest bond (to Sn)"}, "Au2": {"isomer_shift_mm_per_s": null, "quadrupole_splitting_mm_per_s": -0.8, "Vzz_1e21_V_per_m2": -6.78, "asymmetry": 0.87, "Vzz_axis": "at 20° to its shortest bond (to Sn)"}}}, "structure": {"cell": {"a": 12.268, "b": 6.647, "c": 11.925, "beta": 103.58}, "sites": [["Ag", "8f", 0.1363, 0.0543, 0.6405], ["Au", "4c", 0.25, 0.25, 0], ["Au", "4e", 0, 0.2438, 0.25], ["Sn", "8f", 0.026, 0.2829, 0.0188], ["Sn", "8f", 0.1329, 0.3956, 0.7831], ["Sn", "8f", 0.2076, 0.1164, 0.3843]], "relaxed_in": "r²SCAN", "starting_structure": "a calculated one from the Alexandria database"}, "ground_state": {"method": "r²SCAN", "program": "dft", "energy_above_hull_meV_per_atom": 80, "magnetic_order": "none"}, "notes_on_the_results": {"notes": ["The parameters are for atoms at rest. Velocities are for the γ ray of 77.3 keV. The splitting has the sign of eQVzz, for the ground level's tabulated quadrupole moment Q of +547 mb (Stone, IAEA, INDC(NDS)-0833, 2021). A site's number counts its element's sites in the structure's order.", "At Au1 the isomer shift comes out as +3.25 mm/s.", "At Au1, a coarser mesh of k-points changes the quadrupole splitting by 0.07 mm/s.", "At Au2 the isomer shift comes out as +2.99 mm/s.", "By Löwdin's projections in the DFT code, Au1's d orbitals hold 9.59 electrons, and dxy + dx²−y² − (dxz + dyz)/2 − dz² is −0.04, with z along the axis of Vzz; Au2's d orbitals hold 9.61 electrons, and dxy + dx²−y² − (dxz + dyz)/2 − dz² is +0.05, with z along the axis of Vzz. These counts move charge from anions to cations, so they compare only between sites with like neighbours, and to about 0.03 electron. A positive imbalance makes Vzz more positive, but uneven p orbitals, which aren't counted, often outweigh it.", "The isomer shift is against a source in Pt, from the density at the nucleus by a straight line that is fitted to the measured shifts of 12 sites. It misses those by nearly a fifth of their range, so the shift isn't given as a value."]}, "run_times": {"this_property": ["r²SCAN single point with electric field gradients (20 atoms, 420 k-points): 69 s on 16 vCPUs (Intel Xeon).", "r²SCAN single point with electric field gradients on a coarser k-mesh as a check (20 atoms, 192 k-points): 3.1 min on 4 vCPUs (Intel Xeon).", "r²SCAN single point (20 atoms, 192 k-points): 66 s on 16 vCPUs (Intel Xeon).", "Together these used 48 vCPU-minutes."]}}